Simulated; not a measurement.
{"formula": "Nb4RhC2", "space_group": "Cmcm", "property": "orbital make-up of the electronic states", "method": {"name": "r²SCAN, with Löwdin's projections of the states", "program": "our DFT code", "known_error": "In our tests on 61 crystals, our DFT code and VASP agreed within 0.05 eV on a centre and 1 point on a share nine times in ten, but another choice of orbitals often changes a share by 10 to 60% of itself, and typically moves a centre by 0.1 eV, or by 0.3 for an early metal's d and 0.7 for a metal's p."}, "notes": ["Our DFT code projects the states on free atoms' orbitals, made orthogonal by Löwdin's method, and our own script averages over energy, so counts and shares are approximate.", "A shell's centre is the mean energy of the middle 80% of its filled states, over all its element's atoms, and its marks are the means around their 10% and 90% points. Its count includes its share of the bonds, so a formally empty shell has one too.", "Energies are from the Fermi level, and states are counted down to −12 eV, or −17 for Nb 4d and C 2p. A shell may have gaps between its marks, so its centre is a mean and needn't be a level. Weight in a distant band can pull a mark far out, and the centre too.", "Densities of states are of both spins, and are converged to about 5%, except beside narrow peaks and in dips. Those at the Fermi level are averaged over about 0.1 eV, so beside a steep edge they take in its tail.", "The rest of the states lies in shells that aren't named, such as most elements' outer s, or in no orbital, as between the atoms. Most metals' empty p shells aren't projected on, so their neighbours' counts and shares take in part of that weight."], "values": {"filled_shells": {"Nb 4d": {"electrons_per_atom": 4.0, "centre_eV": -3.16, "lower_mark_eV": -7.1, "upper_mark_eV": -0.7}, "Rh 4d": {"electrons_per_atom": 8.2, "centre_eV": -3.33, "lower_mark_eV": -4.6, "upper_mark_eV": -1.3}, "C 2p": {"electrons_per_atom": 3.2, "centre_eV": -4.34, "lower_mark_eV": -5.9, "upper_mark_eV": -2.4}}, "states_at_the_fermi_level_per_eV_per_atom": 0.5, "mean_states_per_eV_per_atom_in_ranges_from_the_fermi_level": {"−1.5 to 0 eV": 0.53, "−0.3 to 0 eV": 0.54, "0 to 0.3 eV": 0.53, "0 to 1.5 eV": 0.6}, "shares_at_the_fermi_level_percent": {"Nb 4d": 67, "Rh 4d": 20, "C 2p": 6, "the rest": 7}, "states_at_the_fermi_level_per_eV_per_atom_of_its_element": {"Nb 4d": 0.58, "Rh 4d": 0.71, "C 2p": 0.099}}, "structure": {"cell": {"a": 3.202, "b": 10.725, "c": 11.379}, "sites": [["Nb", "4a", 0, 0, 0], ["Nb", "4c", 0, 0.4192, 0.25], ["Nb", "8f", 0, 0.2641, 0.6058], ["Rh", "4c", 0, 0.1069, 0.25], ["C", "8f", 0, 0.3657, 0.0617]], "relaxed_in": "r²SCAN", "starting_structure": "a calculated one from the Alexandria database"}, "ground_state": {"method": "r²SCAN", "program": "our DFT code", "energy_above_hull_meV_per_atom": 43, "magnetic_order": "none"}, "notes_on_the_results": {"notes": ["Within 1.5 eV of the Fermi level the density of states, per eV and atom and averaged over about 0.1 eV, is highest (0.81) at +1.25 eV. Within 1.5 eV of the Fermi level it is lowest (0.42) at −0.50 eV."]}, "run_times": {"this_property": ["Our DFT code, r²SCAN single point with density of states (14 atoms, 432 k-points, 2,646-point k-mesh for the density of states): 47 s on 16 vCPUs (AMD EPYC)."]}}